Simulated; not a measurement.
{"material": "amorphous SiO₂/largely crystalline HfO₂ with an oxide layer of 75% Ge and 25% Ta", "family": "dipole layers between amorphous silica and largely crystalline hafnia", "design": {"dopant": "Ta", "codopant": "Ge", "share": 75}, "added_cations_1e14_per_cm2": {"Ge": 5.44, "Ta": 1.81}, "method": "Learned potentials made this structure. NEP89 quenched the two films, and PET-MAD relaxed them, and then, with every mass set to 25 u, melted the middle of the stack at 5000 K, held it at 3200 K for 4.5 ps, cooled it to 1400 K in 9 ps and then to 100 K, and relaxed it. r²SCAN at 500 eV (PAW, Γ point, dipole correction) then relaxed it for up to 12 steps, towards 0.12 eV/Å. Atoms tagged 0 stayed where the potentials put them, and those tagged 2 moved as one body. The undoped stacks' and crystalline oxides' values were calculated beforehand in the DFT code, with the same PAW files. A threshold shift is the vacuum step of a blank, which is the same stack with a layer of HfO₂, less this stack's.", "check_against_measurements": "This method missed its check: for six elements, differences between mean shifts were 0.32 V off, where 0.25 was allowed and predicting no change gives 0.44. That supports a large change's direction, and not its size. The other quantities are unchecked. No measured shift was compared for Ge.", "limits": "There is no silicon channel, gate metal or fixed charge, and the layer was put at the interface by hand. The potentials have no explicit long-range electrostatics. PET-MAD's energies favour large dipoles more than r²SCAN's do, so it probably exaggerates differences between layers. The slab's free faces can set its gap. The melt's height is fixed by an assumed volume for each oxide, which the added thickness mostly repeats.", "note": "This is one small glass. Its step scatters from glass to glass by 0.6 to 1.2 V, depending on the layer, so only the mean of many is a prediction. A state's shares are as the DFT code divides it among the atoms, and another division would give other shares.", "zero_of_the_shifts": "The blank only adds HfO₂ to HfO₂, which should shift nothing, yet its vacuum step lies 0.26 ± 0.05 V from that of the stack with no layer, for an unknown cause. So the zero of these shifts is unsure by about that much, and those from the blank were mostly more negative than the measured ones. This layer's mean shift is negative from the blank and positive from the stack with no layer, so the calculation doesn't show which way it moves a threshold.", "threshold_shift_of_all_cells_V": {"mean": -0.209, "standard_error": 0.072, "cells": 126, "mean_from_the_stack_with_no_layer": 0.06}, "left_out_of_the_mean_because": "the gap was under 0.2 eV", "r2SCAN": {"vacuum_step_hafnia_less_silica_eV": 0.252, "slab_gap_eV": 0.028, "highest_filled_state_shares": {"O": 0.96, "Si": 0.0, "Hf": 0.04, "Ta": 0.0, "Ge": 0.0}, "lowest_empty_state_shares": {"O": 0.49, "Si": 0.02, "Hf": 0.0, "Ta": 0.0, "Ge": 0.48}, "threshold_shift_V": -2.158, "largest_force_left_eV_per_angstrom": 0.287, "dopants": {"Ge": {"effective_coordination_number": 3.66, "oxygen_bond_angstrom": 1.749, "share_of_its_oxygens_on_Si": 0.25, "share_of_its_oxygens_on_Hf": 0.55}, "Ta": {"effective_coordination_number": 5.25, "oxygen_bond_angstrom": 1.964, "share_of_its_oxygens_on_Si": 0.0, "share_of_its_oxygens_on_Hf": 0.67}}, "Si_O_Si_bridges": 44, "oxygens_on_one_Si": 8, "O_O_bonds": 0}, "structure_from_the_learned_potentials": {"cell_angstrom": [10.5, 10.5, 30.0], "elements": "O O O O O Si O Si O O O O Si O Si O Si O Si O O O O Si O Si Si Si O Si O O O Si O Si Si O Si Si O O Si O O Si O Si O O O O O O O Si Si O O O O Si O O O O O O Si O O Si O Hf O O O O Hf Hf O O Hf O O Hf O O Hf O Hf O O O O O Hf O Hf O O O O O O O Hf O O O Hf Hf Hf O O Hf O Hf Hf O O O Hf Hf Hf O O O O O O Hf Hf Hf O O Hf O O O O O O Hf O O O O O O O O Ta Ge O Ge Ge O Ge O O O O Ta O O Ge O Ge", "tags": "0001011101010110011000000001011011100000001011011100110001011111101111011222212112112211212122221211222212212112211212122211112221121112111112121111111111111111111111111", "positions_angstrom": [[1.98, 3.914, 8.243], [7.871, 2.614, 8.361], [5.545, 5.747, 6.865], [4.669, 7.714, 10.247], [4.013, 0.08, 6.285], [1.909, 1.551, 12.192], [3.452, 5.106, 10.829], [0.825, 4.356, 11.96], [9.98, 6.447, 5.483], [7.423, 4.199, 12.418], [4.756, 4.007, 8.633], [6.027, 0.824, 12.358], [0.583, 4.335, 8.973], [6.596, 9.449, 10.557], [3.793, 8.493, 11.367], [0.914, 9.46, 9.223], [7.845, 2.907, 6.746], [1.854, 3.138, 12.092], [2.061, 10.474, 9.784], [8.814, 4.104, 6.225], [8.344, 1.584, 5.911], [6.611, 7.559, 8.542], [1.002, 4.284, 5.83], [5.262, 9.753, 6.901], [1.362, 9.98, 6.709], [8.335, 0.04, 6.433], [10.143, 5.045, 6.324], [8.547, 3.044, 12.51], [5.351, 8.254, 6.278], [4.905, 3.341, 15.293], [0.854, 0.937, 13.228], [2.798, 0.661, 8.537], [9.939, 3.862, 12.556], [6.248, 9.739, 12.144], [3.458, 1.245, 12.553], [9.176, 7.733, 6.122], [5.084, 4.227, 7.063], [10.095, 8.07, 7.418], [2.203, 3.553, 6.655], [0.196, 9.522, 7.774], [6.27, 3.27, 6.495], [4.989, 9.603, 8.488], [4.892, 2.009, 12.434], [9.394, 0.018, 7.688], [8.515, 2.213, 11.064], [4.777, 4.335, 10.264], [2.123, 1.965, 6.35], [2.961, 6.015, 12.117], [7.544, 9.057, 12.891], [6.021, 5.328, 10.569], [6.756, 10.362, 6.772], [8.835, 9.25, 5.504], [2.567, 7.542, 11.705], [4.849, 8.975, 12.516], [10.26, 2.956, 9.146], [2.582, 0.539, 6.937], [6.294, 7.138, 6.995], [3.184, 9.791, 10.677], [7.734, 7.048, 6.314], [4.149, 6.18, 13.139], [8.404, 4.586, 10.007], [7.515, 5.29, 11.198], [8.22, 6.662, 11.644], [1.56, 5.518, 12.78], [1.404, 1.069, 10.728], [10.331, 5.324, 7.926], [4.935, 2.917, 11.072], [0.724, 4.958, 10.442], [8.724, 3.033, 9.667], [5.157, 2.913, 13.736], [3.7, 4.014, 6.247], [5.767, 8.578, 9.468], [7.213, 0.904, 19.458], [1.758, 7.327, 22.989], [5.256, 0.644, 24.517], [0.008, 0.957, 22.69], [5.255, 3.451, 24.454], [1.965, 4.577, 20.47], [8.759, 2.077, 22.984], [1.488, 0.92, 19.173], [4.096, 8.225, 15.917], [1.756, 0.644, 24.512], [3.733, 3.577, 20.0], [1.572, 9.412, 14.887], [5.259, 8.704, 24.463], [5.259, 7.328, 22.993], [9.255, 7.488, 14.868], [2.936, 7.827, 18.387], [3.509, 9.993, 24.088], [2.011, 7.299, 20.736], [0.01, 9.995, 24.086], [8.89, 2.637, 20.862], [3.507, 0.958, 22.696], [8.758, 5.892, 24.514], [5.253, 5.89, 24.516], [7.012, 8.736, 22.511], [8.408, 0.09, 18.2], [0.008, 6.21, 22.694], [4.772, 6.497, 14.976], [5.79, 3.879, 19.057], [1.756, 5.891, 24.51], [3.507, 6.211, 22.694], [1.754, 3.451, 24.449], [7.007, 6.212, 22.701], [7.918, 8.665, 18.014], [3.501, 3.481, 22.499], [0.005, 4.74, 24.079], [1.566, 2.133, 20.813], [0.007, 8.731, 22.508], [8.388, 7.784, 20.664], [5.82, 8.628, 17.181], [3.504, 4.741, 24.08], [5.256, 2.077, 22.987], [7.208, 6.236, 19.184], [5.176, 2.328, 20.916], [7.009, 9.994, 24.092], [5.156, 7.099, 20.97], [1.756, 2.076, 22.981], [3.548, 8.475, 20.258], [1.761, 8.702, 24.458], [8.756, 3.453, 24.453], [0.003, 3.482, 22.496], [0.13, 3.69, 20.452], [2.215, 8.568, 16.542], [9.13, 7.062, 18.83], [3.282, 2.129, 18.634], [7.006, 3.485, 22.501], [7.008, 0.962, 22.703], [8.759, 8.703, 24.466], [10.226, 5.598, 19.713], [0.382, 2.804, 18.602], [7.006, 4.742, 24.085], [6.999, 2.684, 20.157], [1.88, 6.064, 19.034], [5.624, 8.715, 19.281], [8.762, 0.645, 24.514], [6.763, 4.888, 17.608], [0.874, 5.079, 17.399], [2.328, 0.12, 17.311], [9.998, 4.674, 15.36], [1.682, 6.86, 15.523], [3.516, 8.735, 22.507], [10.248, 0.044, 18.833], [8.759, 7.33, 22.994], [0.265, 7.622, 17.596], [8.307, 3.508, 18.184], [6.847, 9.051, 15.552], [10.384, 8.726, 12.505], [8.328, 2.115, 13.791], [5.862, 6.568, 16.86], [7.917, 1.016, 16.545], [3.596, 5.149, 18.785], [9.946, 3.768, 17.176], [8.965, 1.323, 15.21], [8.8, 5.791, 17.229], [3.819, 1.103, 17.262], [7.637, 8.032, 14.408], [6.588, 6.671, 14.198], [6.661, 7.596, 20.217], [2.669, 10.172, 20.092], [4.006, 2.115, 15.886], [9.436, 10.221, 14.737], [5.108, 10.491, 17.39], [10.43, 6.393, 15.923], [6.28, 3.661, 16.094], [4.08, 4.718, 15.411], [9.092, 8.286, 11.256], [10.202, 2.241, 16.063], [0.345, 9.827, 13.765]]}, "structure_after_r2SCAN": {"cell_angstrom": [10.5, 10.5, 30.0], "elements": "O O O O O Si O Si O O O O Si O Si O Si O Si O O O O Si O Si Si Si O Si O O O Si O Si Si O Si Si O O Si O O Si O Si O O O O O O O Si Si O O O O Si O O O O O O Si O O Si O Hf O O O O Hf Hf O O Hf O O Hf O O Hf O Hf O O O O O Hf O Hf O O O O O O O Hf O O O Hf Hf Hf O O Hf O Hf Hf O O O Hf Hf Hf O O O O O O Hf Hf Hf O O Hf O O O O O O Hf O O O O O O O O Ta Ge O Ge Ge O Ge O O O O Ta O O Ge O Ge", "tags": "0001011101010110011000000001011011100000001011011100110001011111101111011222212112112211212122221211222212212112211212122211112221121112111112121111111111111111111111111", "positions_angstrom": [[1.98, 3.914, 8.243], [7.871, 2.614, 8.361], [5.545, 5.747, 6.865], [4.629, 7.7, 10.22], [4.013, 0.08, 6.285], [1.874, 1.52, 12.189], [3.412, 5.071, 10.836], [0.797, 4.323, 11.969], [9.98, 6.447, 5.483], [7.405, 4.244, 12.396], [4.756, 4.007, 8.633], [5.984, 0.771, 12.318], [0.583, 4.335, 8.973], [6.644, 9.307, 10.618], [3.71, 8.447, 11.327], [0.914, 9.46, 9.223], [7.845, 2.907, 6.746], [1.819, 3.105, 12.119], [2.045, 10.481, 9.776], [8.814, 4.104, 6.225], [8.344, 1.584, 5.911], [6.611, 7.559, 8.542], [1.002, 4.284, 5.83], [5.262, 9.753, 6.901], [1.362, 9.98, 6.709], [8.335, 0.04, 6.433], [10.143, 5.045, 6.324], [8.504, 3.054, 12.505], [5.351, 8.254, 6.278], [4.684, 3.177, 15.31], [0.834, 0.881, 13.23], [2.798, 0.661, 8.537], [9.901, 3.851, 12.557], [6.124, 9.691, 12.163], [3.424, 1.194, 12.5], [9.176, 7.733, 6.122], [5.084, 4.227, 7.063], [10.095, 8.07, 7.418], [2.203, 3.553, 6.655], [0.196, 9.522, 7.774], [6.27, 3.27, 6.495], [4.989, 9.603, 8.488], [4.845, 1.975, 12.425], [9.394, 0.018, 7.688], [8.475, 2.234, 11.053], [4.731, 4.314, 10.259], [2.123, 1.965, 6.35], [2.902, 5.996, 12.11], [7.392, 8.925, 12.981], [5.962, 5.347, 10.55], [6.756, 10.362, 6.772], [8.835, 9.25, 5.504], [2.477, 7.499, 11.62], [4.747, 8.932, 12.498], [10.26, 2.956, 9.146], [2.582, 0.539, 6.937], [6.294, 7.138, 6.995], [3.164, 9.776, 10.654], [7.734, 7.048, 6.314], [4.068, 6.232, 13.134], [8.373, 4.597, 9.974], [7.447, 5.253, 11.135], [8.171, 6.672, 11.552], [1.515, 5.492, 12.785], [1.358, 1.052, 10.726], [10.331, 5.324, 7.926], [4.936, 2.906, 11.079], [0.701, 4.936, 10.453], [8.723, 3.035, 9.654], [5.1, 2.807, 13.762], [3.7, 4.014, 6.247], [5.741, 8.551, 9.454], [6.986, 0.706, 19.378], [1.518, 7.039, 22.993], [5.015, 0.356, 24.521], [-0.233, 0.669, 22.695], [5.014, 3.163, 24.459], [1.733, 4.343, 20.513], [8.518, 1.788, 22.988], [1.252, 0.73, 19.151], [3.887, 8.041, 15.96], [1.515, 0.356, 24.516], [3.505, 3.324, 20.067], [1.388, 9.184, 14.847], [5.019, 8.416, 24.467], [5.018, 7.04, 22.998], [9.119, 7.347, 14.828], [2.75, 7.594, 18.398], [3.268, 9.704, 24.092], [1.793, 7.063, 20.746], [-0.231, 9.706, 24.091], [8.66, 2.386, 20.857], [3.267, 0.67, 22.701], [8.518, 5.603, 24.518], [5.013, 5.602, 24.521], [6.771, 8.448, 22.516], [8.174, -0.057, 18.105], [-0.233, 5.922, 22.699], [4.546, 6.308, 15.062], [5.59, 3.719, 19.196], [1.516, 5.602, 24.514], [3.267, 5.923, 22.698], [1.514, 3.163, 24.454], [6.767, 5.924, 22.706], [7.698, 8.509, 18.012], [3.261, 3.192, 22.504], [-0.235, 4.452, 24.083], [1.324, 1.893, 20.803], [-0.233, 8.443, 22.513], [8.21, 7.54, 20.701], [5.576, 8.431, 17.307], [3.263, 4.453, 24.085], [5.016, 1.788, 22.992], [6.97, 6.127, 19.178], [4.922, 2.007, 20.916], [6.769, 9.706, 24.097], [4.931, 6.852, 20.968], [1.516, 1.788, 22.985], [3.308, 8.273, 20.308], [1.52, 8.414, 24.462], [8.516, 3.164, 24.457], [-0.238, 3.194, 22.5], [-0.114, 3.469, 20.485], [2.018, 8.374, 16.619], [8.921, 6.885, 18.843], [3.066, 1.912, 18.62], [6.765, 3.197, 22.506], [6.767, 0.673, 22.707], [8.519, 8.415, 24.47], [9.979, 5.359, 19.675], [0.18, 2.653, 18.599], [6.765, 4.453, 24.09], [6.75, 2.427, 20.221], [1.7, 5.808, 19.088], [5.42, 8.562, 19.367], [8.522, 0.357, 24.518], [6.542, 4.702, 17.722], [0.678, 4.948, 17.395], [2.108, -0.078, 17.255], [9.813, 4.508, 15.374], [1.54, 6.678, 15.512], [3.276, 8.446, 22.511], [10.008, -0.111, 18.739], [8.518, 7.042, 22.998], [0.054, 7.479, 17.562], [8.081, 3.325, 18.192], [6.614, 8.904, 15.618], [10.247, 8.776, 12.4], [8.206, 2.108, 13.747], [5.668, 6.385, 16.85], [7.605, 0.861, 16.429], [3.374, 4.866, 18.788], [9.72, 3.63, 17.225], [8.712, 1.267, 15.194], [8.591, 5.612, 17.238], [3.597, 0.917, 17.238], [7.43, 7.737, 14.707], [6.41, 6.466, 14.212], [6.459, 7.435, 20.316], [2.387, 9.931, 20.05], [3.803, 1.913, 15.84], [9.242, 10.201, 14.614], [4.874, 10.292, 17.396], [10.312, 6.203, 15.957], [5.989, 3.527, 16.189], [3.797, 4.524, 15.312], [8.679, 8.306, 11.838], [9.953, 2.08, 16.113], [0.237, 9.847, 13.821]]}, "run_times": ["melt and quench of 2 cells with the learned potential PET-MAD, 64 runs (169 atoms): 2,138 to 6,758 s each on 4 vCPUs (AMD EPYC, Intel Xeon).", "r²SCAN relaxation, 127 runs (169 atoms): 109 to 902 s each on 16 vCPUs (AMD EPYC, Intel Xeon).", "HSE06 single point, 4 runs (169 atoms): 449 to 876 s each on 16 vCPUs (AMD EPYC, Intel Xeon)."]}